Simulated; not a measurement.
{"formula": "CsCr3S5", "space_group": "C2/m", "property": "Bader charges", "method": {"name": "r²SCAN, with Bader's analysis of the density", "program": "our DFT code", "known_error": "In our tests on over 100 crystals, our DFT code's and VASP's mean charges of an element differed by 0.01 e in the median, and by about 0.3 e at most, in perchlorates, where our DFT code's match a calculation with all the electrons."}, "notes": ["Sites are numbered by element in the order of the structure's list, and are given only where an element's atoms differ by 0.05 e or more.", "A Bader charge is not an oxidation state: in a salt it's usually smaller, and in an alloy it also counts how the atoms share the space.", "Our own script averages the atoms' charges, and gives any maximum of the density on a bond between two like atoms of a non-metal or metalloid to those atoms.", "The remaining notes are on the crystal's structure and ground state.", "r²SCAN can choose the wrong magnetic order, or give one to a crystal that really has none."], "caution": "The crystal's structure or ground state is in some doubt; see the notes after the results.", "values": {"mean_charges_e": {"Cs": 0.81, "Cr": 1.4, "S": -1.0}, "charges_of_unlike_sites_e": {"S1": -1.04, "S2": -1.02, "S3": -0.93, "S4": -1.01, "S5": -1.02}, "mean_basin_volumes_Å3": {"Cs": 32.8, "Cr": 9.7, "S": 24.0}}, "structure": {"cell": {"a": 19.909, "b": 3.558, "c": 12.259, "beta": 122.92}, "sites": [["Cs", "4i", 0.2465, 0, 0.3405], ["Cr", "2a", 0, 0, 0], ["Cr", "2c", 0, 0, 0.5], ["Cr", "4i", 0.336, 0, 0.1098], ["Cr", "4i", 0.4902, 0, 0.7369], ["S", "4i", 0.0783, 0, 0.8988], ["S", "4i", 0.0841, 0, 0.4098], ["S", "4i", 0.2409, 0, 0.8841], ["S", "4i", 0.4241, 0, 0.8496], ["S", "4i", 0.4256, 0, 0.349]], "relaxed_in": "r²SCAN", "starting_structure": "a calculated one from the Open Quantum Materials Database"}, "ground_state": {"method": "r²SCAN", "program": "our DFT code", "energy_above_hull_meV_per_atom": 0, "magnetic_order": "ferrimagnetic"}, "notes_on_the_results": {"notes": ["The remaining notes are on the crystal's structure and ground state.", "Without a U, the gap in r²SCAN of a compound with moments on an open d shell can be several times too narrow."]}, "run_times": {"this_property": ["Our DFT code, r²SCAN single point with Bader charges (18 atoms, 135 k-points, spin-polarised): 51 s on 16 vCPUs (Intel Xeon)."]}}